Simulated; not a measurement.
{"formula": "SrNb(BO3)2", "space_group": "P-1", "property": "band gap and magnetic moments under pressure", "method": {"name": "r²SCAN, from cells of slightly less and more volume with the shape and atoms relaxed, at 0 K", "program": "dft", "known_error": "In our tests of r²SCAN on nine mostly stiff crystals without moments, the gap's dE/d ln V was on average 1.0 eV from the measured one and its dE/dP 7 meV per GPa, though a soft crystal's error per GPa can be many times that, and those tests say nothing of a magnet's slopes."}, "notes": ["The remaining notes are on the crystal's structure and ground state.", "r²SCAN can choose the wrong magnetic order, or give one to a crystal that really has none."], "caution": "Some of these results are doubtful; see the notes after them.", "values": {"gap_slope_with_pressure_meV_per_GPa": -3.6, "gap_slope_with_log_volume_eV": 0.37, "least_direct_gap_slope_with_log_volume_eV": 0.1, "log_moment_slope_with_log_volume": 0.17, "hydrostatic_bulk_modulus_GPa": 103}, "structure": {"cell": {"a": 4.942, "b": 4.985, "c": 6.171, "alpha": 66.95, "beta": 89.84, "gamma": 61.45}, "sites": [["Sr", "1a", 0, 0, 0], ["Nb", "1f", 0.5, 0, 0.5], ["B", "2i", 0.2344, 0.52, 0.7147], ["O", "2i", 0.0612, 0.4288, 0.2798], ["O", "2i", 0.296, 0.7664, 0.711], ["O", "2i", 0.4812, 0.2206, 0.7287]], "relaxed_in": "r²SCAN", "starting_structure": "a calculated one from the Alexandria database"}, "ground_state": {"method": "r²SCAN", "program": "dft", "energy_above_hull_meV_per_atom": 71, "band_gap_eV": 0.56, "magnetic_order": "ferromagnetic", "kind_of_order_is_decided_in_this_method": false}, "notes_on_the_results": {"notes": ["With 2% less and more volume (steps of 0.02 in ln V), and the shape and atoms relaxed, in the same magnetic order, the pressure changes by +2.16 and −1.97 GPa, which is a bulk modulus of 103 GPa. Each 1% of volume changes a by 0.21%, b by 0.16% and c by 0.64%, and the angles too.", "The r²SCAN gap changes by −7 meV when squeezed and by +8 meV when stretched, so dE/d ln V is 0.37 eV and dE/dP is −3.6 meV per GPa.", "The least direct gap changes by −1 meV when squeezed and by +3 meV when stretched, so its dE/d ln V is 0.10 eV and its dE/dP is −0.9 meV per GPa. The two sides differ, so that slope is rough.", "The integral of the spin density's size, which is 0.11 μB per atom, changes by −0.34% when squeezed and by +0.33% when stretched, so d ln m/d ln V is 0.17. The net moment doesn't change.", "A slope of under 1 eV in the volume is within the method's error, so even its sign is unsure.", "The remaining notes are on the crystal's structure and ground state.", "The magnetic order is undecided, since the lowest states are too close to rank with confidence.", "The gap depends on the order: in r²SCAN and on the same k-points, another state, with opposed spins and no net moment, has a gap that is 0.07 eV wider.", "Without a U, the gap in r²SCAN of a compound with moments on an open d shell can be several times too narrow."]}, "run_times": {"this_property": ["r²SCAN relaxation in a fixed cell, 9 runs (10 atoms, 360 k-points, spin-polarised): from 16 s (1 step) to 48 s (7 steps) on 16 vCPUs (AMD EPYC), summing to 5.6 min.", "r²SCAN single point with band energies, 3 runs (10 atoms, 360 k-points, bands at 134 k-points, spin-polarised): 14 to 17 s each on 16 vCPUs (AMD EPYC), summing to 47 s.", "Together these used 1.7 vCPU-hours."]}}